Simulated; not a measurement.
{"material": "amorphous W₄₅B₃₂Ta₂₃", "nominal_atomic_percent": {"B": 32.0, "Ta": 23.0, "W": 45.0}, "how_its_cells_were_made": "The learned potential PET-MAD-S 1.6 cooled 6 melts of about 100 atoms (starting temperature 4500 K) at 120 K/ps, with its pressure corrected to DFT's, to 45% of their starting temperature, and then to 300 K in a few ps. VASP, in r²SCAN at one k-point, without spin, then relaxed each glass's atoms and volume at 0 K. So fast a quench leaves more disorder than a real glass has, and the composition may really crystallise or unmix.", "cell": "Number 1 of 6. One cell's values scatter about the glass's.", "atoms_in_the_cell": {"B": 31, "Ta": 23, "W": 44}, "structure": {"method": "A learned potential's quench, relaxed in r²SCAN by VASP.", "cubic_cell_side_angstrom": 10.981, "positions_angstrom": {"B": [[0.21, 4.01, 8.92], [8.3, 8.46, 10.27], [0.69, 4.95, 4.51], [7.53, 9.37, 6.85], [2.66, 8.15, 2.11], [5.37, 6.62, 1.31], [8.42, 5.07, 7.68], [2.88, 10.5, 4.34], [3.36, 1.85, 1.81], [9.17, 0.04, 1.54], [1.18, 6.75, 10.17], [2.23, 6.44, 7.34], [1.66, 0.2, 8.9], [7.05, 10.19, 5.15], [3.49, 0.94, 8.55], [5.09, 6.04, 5.31], [10.95, 8.59, 4.37], [6.76, 5.53, 0.75], [4.25, 0.2, 5.28], [5.91, 7.98, 2.61], [4.91, 2.33, 2.89], [9.31, 2.72, 5.09], [9.88, 1.08, 5.74], [9.64, 7.23, 1.84], [7.24, 10.4, 8.3], [8.46, 4.85, 3.77], [6.45, 2.86, 5.76], [7.59, 0.91, 1.88], [0.56, 9.34, 6.05], [4.59, 2.07, 0.36], [2.93, 3.32, 5.66]], "Ta": [[9.19, 1.02, 3.61], [8.64, 1.2, 9.29], [0.8, 6.62, 2.72], [2.43, 10.75, 6.61], [6.86, 2.78, 0.1], [10.52, 9.36, 2.28], [2.23, 4.08, 2.91], [6.25, 8.55, 9.26], [1.04, 8.53, 8.34], [4.86, 4.28, 1.54], [4.64, 1.91, 6.72], [0.35, 7.07, 5.93], [5.6, 0.55, 9.54], [6.58, 7.9, 5.1], [2.27, 4.93, 9.25], [0.71, 2.44, 5.14], [5.27, 5.61, 10.01], [10.81, 10.54, 10.59], [9.82, 2.91, 7.43], [7.51, 9.73, 2.89], [7.7, 0.94, 6.65], [3.63, 9.69, 8.94], [0.83, 1.57, 1.99]], "W": [[10.29, 7.68, 10.83], [3.15, 1.61, 4.07], [7.91, 6.32, 9.63], [10.28, 3.75, 3.15], [9.35, 2.23, 0.95], [0.66, 10.86, 4.39], [9.72, 4.88, 5.66], [7.54, 7.66, 1.08], [10.86, 0.23, 7.5], [9.28, 9.58, 5.39], [4.84, 9.58, 3.83], [0.36, 2.12, 9.99], [4.11, 6.81, 3.26], [2.7, 5.73, 5.08], [2.54, 10.45, 2.14], [1.16, 4.54, 6.8], [2.89, 0.7, 10.76], [1.98, 2.38, 7.91], [9.04, 4.03, 9.78], [5.32, 0.49, 1.64], [0.31, 4.74, 0.28], [6.6, 5.81, 3.11], [8.86, 5.14, 1.47], [6.09, 6.49, 7.5], [7.12, 4.92, 5.66], [9.08, 7.04, 3.93], [10.49, 6.09, 8.53], [4.4, 2.97, 9.34], [2.17, 8.52, 4.26], [6.06, 1.06, 4.32], [3.89, 7.81, 6.4], [4.09, 4.77, 7.17], [4.75, 8.87, 0.78], [5.42, 10.12, 6.77], [4.81, 3.93, 4.41], [2.63, 3.31, 0.29], [8.59, 7.23, 6.81], [1.85, 8.7, 0.16], [7.66, 10.43, 0.06], [2.93, 6.24, 0.78], [3.37, 7.22, 9.12], [6.83, 3.46, 8.15], [9.2, 9.25, 8.5], [7.23, 3.08, 2.96]]}}, "density": {"method": "The volume that VASP's r²SCAN gave after the learned potential's quench.", "known_error": "Against 31 measured amorphous metals it was 3% high on average, and its root-mean-square error in a change was 9%.", "g_per_cm3": 15.8}, "resistivity": {"method": "Calculated by the Kubo–Greenwood formula, in r²SCAN without spin, by our plane-wave PAW DFT code, at 500 eV on a shifted 3×3×3 mesh. The formula's delta function is broadened to a half-width of 0.1 eV at 1/e of its height. The conductivity is averaged over the axes. The structure is VASP's relaxed one, with no thermal motion, so the temperature enters only by the Fermi function. Spin–orbit coupling, localisation beyond the cell, and a real sample's impurities, voids and surfaces are left out.", "known_error": "It narrowly missed our bar on 93 measured amorphous metals with under 40% of Mn, Fe and Co. It was about 10% low on average, and the root-mean-square error of the logarithm was 26% (32% among films), against 53% for one constant. By a split made afterwards, the 71 that are based on transition metals give 21% against 28%, with 83% of clearly different pairs in the right order, where our bar is 85%. All ten that measure over 300 µΩ cm came out at 0.4 to 0.7 of that. Only one of the 93 held nitrogen, and none was a boride or phosphide of an early transition metal.", "at_300_k_microohm_cm": 174.0, "at_other_broadenings_microohm_cm": {"0.05 eV": 177.0, "0.2 eV": 173.0, "0.4 eV": 170.0}, "notes_on_the_results": {"cautions": ["Among the checked alloys that were calculated at 100 to 200 µΩ cm, one constant did as well as this method (22%), so a small difference from another such alloy may not be real."]}}, "density_of_states": {"method": "Our sums over the same levels, in r²SCAN without spin, by our plane-wave PAW DFT code, each broadened by exp(−x²/s²) with s = 0.15 eV, and counting both spins.", "known_error": "It wasn't checked against measurements. A measured Sommerfeld coefficient is larger than the bare one, by the electrons' coupling to vibrations and spins.", "at_the_fermi_level_per_ev_and_atom": 0.46}, "run_times": ["r²SCAN ground state and Kubo–Greenwood sums in our DFT code (98 atoms): 180 s on 16 vCPUs (AMD EPYC)."]}